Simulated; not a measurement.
{"formula": "Sc2Ga3Sn3", "space_group": "Pmmm", "property": "orbital make-up of the electronic states", "method": {"name": "r²SCAN, with Löwdin's projections of the states", "program": "our DFT code", "known_error": "In our tests on 61 crystals, our DFT code and VASP agreed within 0.05 eV on a centre and 1 point on a share nine times in ten, but another choice of orbitals often changes a share by 10 to 60% of itself, and typically moves a centre by 0.1 eV, or by 0.3 for an early metal's d and 0.7 for a metal's p."}, "notes": ["Our DFT code projects the states on free atoms' orbitals, made orthogonal by Löwdin's method, and our own script averages over energy, so counts and shares are approximate.", "A shell's centre is the mean energy of the middle 80% of its filled states, over all its element's atoms, and its marks are the means around their 10% and 90% points. Its count includes its share of the bonds, so a formally empty shell has one too.", "Energies are from the Fermi level, and states are counted down to −17 eV. A shell may have gaps between its marks, so its centre is a mean and needn't be a level. Weight in a distant band can pull a mark far out, and the centre too.", "Densities of states are of both spins, and are converged to about 5%, except beside narrow peaks and in dips. Those at the Fermi level are averaged over about 0.1 eV, so beside a steep edge they take in its tail.", "The rest of the states lies in shells that aren't named, such as most elements' outer s, or in no orbital, as between the atoms. Most metals' empty p shells aren't projected on, so their neighbours' counts and shares take in part of that weight.", "The d shell of Sc is wide enough to take in part of the neighbours' states, so its weight in the filled states and at the Fermi level can be too high.", "These states are calculated without spin–orbit coupling, which would split Sn 5p.", "The remaining notes are on the crystal's structure and ground state.", "r²SCAN puts grey tin, the reference for Sn, about 0.1 eV per atom too far below white tin, the metal (against the real difference in Mehl et al., arXiv:2010.07168). So a metal's formation energy can be about 0.1 eV too high for each Sn atom, as our fit to measured intermetallics also finds, with a wide scatter. That changes its energy above the hull only where elemental Sn is a competing phase."], "structure": {"cell": {"a": 4.241, "b": 4.31, "c": 9.095}, "sites": [["Sc", "2q", 0, 0, 0.2381], ["Ga", "1b", 0.5, 0, 0], ["Ga", "2t", 0.5, 0.5, 0.2332], ["Sn", "1d", 0.5, 0, 0.5], ["Sn", "1e", 0, 0.5, 0], ["Sn", "1g", 0, 0.5, 0.5]], "relaxed_in": "r²SCAN", "starting_structure": "a calculated one from the Alexandria database"}, "values": {"filled_shells": {"Sc 3d": {"electrons_per_atom": 2.0, "centre_eV": -2.16, "lower_mark_eV": -6.2, "upper_mark_eV": -0.4}, "Ga 4s": {"electrons_per_atom": 1.3, "centre_eV": -5.72, "lower_mark_eV": -9.6, "upper_mark_eV": -1.2}, "Ga 4p": {"electrons_per_atom": 2.0, "centre_eV": -3.71, "lower_mark_eV": -9.0, "upper_mark_eV": -0.8}, "Sn 5s": {"electrons_per_atom": 1.4, "centre_eV": -7.4, "lower_mark_eV": -10.6, "upper_mark_eV": -2.3}, "Sn 5p": {"electrons_per_atom": 2.6, "centre_eV": -3.68, "lower_mark_eV": -8.2, "upper_mark_eV": -0.8}}, "states_at_the_fermi_level_per_eV_per_atom": 0.42, "mean_states_per_eV_per_atom_in_ranges_from_the_fermi_level": {"−1.5 to 0 eV": 0.44, "−0.3 to 0 eV": 0.46, "0 to 0.3 eV": 0.4, "0 to 1.5 eV": 0.59}, "shares_at_the_fermi_level_percent": {"Sc 3d": 34, "Sn 5p": 24, "Ga 4p": 22, "Ga 4s": 8, "Sn 5s": 7, "the rest": 4}, "states_at_the_fermi_level_per_eV_per_atom_of_its_element": {"Sc 3d": 0.58, "Ga 4s": 0.094, "Ga 4p": 0.25, "Sn 5s": 0.082, "Sn 5p": 0.27}}, "ground_state": {"method": "r²SCAN", "program": "our DFT code", "energy_above_hull_meV_per_atom": 109, "magnetic_order": "none"}, "notes_on_the_results": {"notes": ["Within 1.5 eV of the Fermi level the density of states, per eV and atom and averaged over about 0.1 eV, is highest (1.12) at +1.45 eV. Within 1.5 eV of the Fermi level it is lowest (0.33) at −0.40 eV."]}, "run_times": {"this_property": ["Our DFT code, r²SCAN single point with density of states (8 atoms, 288 k-points, 1,920-point k-mesh for the density of states): 13 s on 16 vCPUs (AMD EPYC)."]}}